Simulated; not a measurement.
{"formula": "Ta2NbGa", "space_group": "P4/mmm", "property": "Bader charges", "method": {"name": "r²SCAN, with Bader's analysis of the density", "program": "our DFT code", "known_error": "In our tests on over 100 crystals, our DFT code's and VASP's mean charges of an element differed by 0.01 e in the median, and by about 0.3 e at most, in perchlorates, where our DFT code's match a calculation with all the electrons."}, "notes": ["A Bader charge is not an oxidation state: in a salt it's usually smaller, and in an alloy it also counts how the atoms share the space.", "Our own script averages the atoms' charges, and gives any maximum of the density on a bond between two like atoms of a non-metal or metalloid to those atoms.", "Electrons between the atoms, as in an electride, count as an atom's unless the density has a maximum there.", "The values leave out spin–orbit coupling."], "values": {"mean_charges_e": {"Ta": 0.32, "Nb": 0.22, "Ga": -0.86}, "mean_basin_volumes_Å3": {"Ta": 17.4, "Nb": 16.3, "Ga": 17.2}}, "structure": {"cell": {"a": 4.388, "c": 3.55}, "sites": [["Ta", "2e", 0, 0.5, 0.5], ["Nb", "1a", 0, 0, 0], ["Ga", "1c", 0.5, 0.5, 0]], "relaxed_in": "r²SCAN", "starting_structure": "a calculated one from the Alexandria database"}, "ground_state": {"method": "r²SCAN", "program": "our DFT code", "energy_above_hull_meV_per_atom": 88, "magnetic_order": "none"}, "run_times": {"this_property": ["Our DFT code, r²SCAN single point with Bader charges (4 atoms, 3,146 k-points): 40 s on 4 vCPUs (Intel Xeon)."]}}